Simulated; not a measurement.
{"formula": "RbCl8", "space_group": "C2/m", "property": "magnetic ground state among collinear orders", "method": {"name": "r²SCAN+rVV10", "program": "dft", "known_error": "On oxides and halides that come out as metals without a U in our tests, it told rightly whether a magnet has a net moment or is an antiferromagnet in 25 of 44, and gave moments to 32 of 38 that have no magnetic order. Its competing phases and elements may have used any of our builds. Put on one zero, their energies agreed within 0.13 meV per atom in nine of ten, but about one magnetic run in fifty ended in another state."}, "caution": "Some of these results are doubtful; see the notes after them.", "values": {"magnetic_order": "none", "kind_of_order_is_decided_in_this_method": false, "net_moment_μB_per_formula_unit": 0.0}, "structure": {"cell": {"a": 11.224, "b": 6.604, "c": 7.934, "beta": 122.09}, "sites": [["Rb", "2a", 0, 0, 0], ["Cl", "4i", 0.1086, 0, 0.6374], ["Cl", "4i", 0.3123, 0, 0.4237], ["Cl", "4i", 0.3333, 0, 0.1839], ["Cl", "4i", 0.3666, 0, 0.8601]], "relaxed_in": "r²SCAN+rVV10", "starting_structure": "a calculated one from the Alexandria database"}, "ground_state": {"method": "r²SCAN+rVV10", "program": "dft", "energy_above_hull_meV_per_atom": 70}, "notes_on_the_results": {"notes": ["The crystal's relaxation began in space group Cm with 9 atoms in the primitive cell, and ended within 0.03 Å of the higher symmetry of space group C2/m.", "The crystal's strongest bonds, judged by their lengths, formed layers before its relaxation, and now form a three-dimensional network.", "No lower state came from starting with parallel or opposed spins. A rougher run with a net moment of 1 μB held in the primitive cell lay 11.9 meV per atom lower, so a state with moments probably lies lower. In the run that had moments, the largest on an atom was 0.39 μB.", "In our runs, under 1% of the halogen-rich crystals that began from a measured structure were metals without moments. So the real crystal may distort, split its valences or take moments, and have a gap, though HSE06 seldom opened one in such a metal's own structure."]}}